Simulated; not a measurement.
{"formula": "ZnIn2Se4", "space_group": "I-42m", "property": "spin–orbit splittings at the band edges", "method": {"name": "r²SCAN with spin–orbit coupling", "program": "dft", "known_error": "In our tests on 11 semiconductors with no atom heavier than tellurium, r²SCAN's split-off energies were typically 5% under the measured ones (in Carrier and Wei, arXiv:cond-mat/0403409), while its gaps are usually too narrow, and its spin splittings have had only one test against measurement (Sakano et al., arXiv:1205.3005)."}, "notes": ["The bands, and so the gap, were made self-consistent with spin–orbit coupling, with no atom moved.", "The remaining notes are on the crystal's structure and ground state.", "The gap in r²SCAN+rVV10 is typically 20 to 30% too narrow, by our tests."], "structure": {"cell": {"a": 5.763, "c": 11.343}, "sites": [["Zn", "2a", 0, 0, 0], ["In", "4d", 0, 0.5, 0.25], ["Se", "8i", 0.238, 0.238, 0.3918]], "relaxed_in": "r²SCAN+rVV10", "starting_structure": "a calculated one from the Alexandria database"}, "values": {"r²SCAN_gap_without_the_coupling_eV": 1.38, "r²SCAN_gap_with_the_coupling_eV": 1.26, "valence_top_at": "Γ", "conduction_bottom_at": "Γ", "valence_split_off_energy_eV": 0.37, "valence_spin_splitting_meV": 0, "valence_spin_splitting_coefficient_α_eV_Å": 0.05, "conduction_spin_splitting_meV": 0, "conduction_spin_splitting_coefficient_α_eV_Å": 0.06}, "measured": ["Measured on Zn(InSe2)2 (I-42m): band gap 1.82 eV (film, 293 K, optical absorption)."], "ground_state": {"method": "r²SCAN+rVV10", "program": "dft", "energy_above_hull_meV_per_atom": 0, "magnetic_order": "none"}, "notes_on_the_results": {"notes": ["Without the coupling, the valence edge at Γ has three levels within 289 meV. With it, the second pair of levels there lies 138 meV lower than the first, and the third 524 meV lower. That fits one threefold level which the crystal field has split, with a split-off energy of 371 meV, though the levels' orbitals weren't examined.", "Without the coupling, the conduction edge isn't a threefold level that lies clear of the other bands, so it gets no split-off energy.", "Spins at the valence edge: the band's two branches lie within 1 meV of each other. Near Γ they part by 2αk, with a linear coefficient α of 0.05 eV Å across [0 0 1] and next to nothing along it. The two branches carry next to no spin.", "Spins at the conduction edge: the band's two branches lie within 1 meV of each other. Near Γ they part by 2αk, with a linear coefficient α of 0.06 eV Å across [0 0 1] and next to nothing along it. The spins turn the opposite way to k as k goes round the point, in Dresselhaus's pattern. Their component along any one axis makes up at most 50% of their squared length, with each direction of k weighted by its splitting squared. Rashba's pattern makes up 0% of the spins' squared length, with the same weights."]}, "run_times": {"this_property": ["r²SCAN single point, 2 runs (7 atoms): 7 s (75 k-points) and 9 s (200 k-points) on 4 vCPUs (AMD EPYC).", "r²SCAN single point with band energies, 2 runs (7 atoms, 75 k-points): 9 s (bands at 13 k-points) and 13 s (bands at 49 k-points) on 4 vCPUs (AMD EPYC).", "r²SCAN+SOC single point with band energies (7 atoms, 75 k-points, with a search for the band edges over many further k-points): 19 s on 16 vCPUs (AMD EPYC).", "Together these used 7.6 vCPU-minutes."]}}